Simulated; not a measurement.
{"formula": "BaTiGeO5", "space_group": "C2/c", "property": "elastic stiffness", "method": {"name": "r²SCAN, from the stresses under strains of about 1% with the atoms relaxed, at 0 K", "program": "dft", "known_error": "In our tests of r²SCAN on semiconductors and insulators without moments, the bulk modulus was typically 6% from the measured one (167 crystals), and the shear modulus 4%, mostly too high (57)."}, "notes": ["The constants are the independent ones, in Voigt's notation, with x along a and y in the plane of a and b.", "The remaining notes are on the crystal's structure and ground state.", "In a wide-gap oxide of Ti, V, Nb, Ta, Mo or W, the gap in r²SCAN is typically 0 to 15% below the measured edge of absorption, by our tests."], "values": {"bulk_modulus_GPa": null, "shear_modulus_GPa": null, "young_modulus_GPa": null, "poisson_ratio": null, "elastically_stable": false, "density_g_per_cm3": 5.15}, "structure": {"cell": {"a": 6.971, "b": 9.321, "c": 7.29, "beta": 113.1}, "sites": [["Ba", "4e", 0, 0.3322, 0.25], ["Ti", "4a", 0, 0, 0], ["Ge", "4e", 0, 0.6919, 0.25], ["O", "4e", 0, 0.0511, 0.25], ["O", "8f", 0.0903, 0.1993, 0.6025], ["O", "8f", 0.1985, 0.4225, 0.9094]], "relaxed_in": "r²SCAN", "starting_structure": "a calculated one from the Alexandria database"}, "ground_state": {"method": "r²SCAN", "program": "dft", "energy_above_hull_meV_per_atom": 33, "magnetic_order": "none"}, "notes_on_the_results": {"notes": ["The crystal is mechanically unstable, and has no moduli: a strain in the proportions ε₄ = 1, ε₆ = −0.2 lowers its energy."]}, "run_times": {"this_property": ["r²SCAN relaxation in a fixed cell for the elastic constants, 9 runs (16 atoms, 100 k-points): from 9 s (3 steps) to 23 s (6 steps) on 16 vCPUs (AMD EPYC), summing to 2.3 min."]}}